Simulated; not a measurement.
{"formula": "C8H12Cl2N2O2", "space_group": "P-1", "property": "spin–orbit splittings at the band edges", "method": {"name": "r²SCAN with spin–orbit coupling", "program": "dft", "known_error": "In our tests on 11 semiconductors with no atom heavier than tellurium, r²SCAN's split-off energies were typically 5% under the measured ones (in Carrier and Wei, arXiv:cond-mat/0403409), while its gaps are usually too narrow, and its spin splittings have had only one test against measurement (Sakano et al., arXiv:1205.3005)."}, "notes": ["The bands, and so the gap, were made self-consistent with spin–orbit coupling, with no atom moved.", "The crystal has an inversion, which with time reversal keeps every level twofold, so no band's spins are split.", "Coordinates of k are in the reciprocal axes of the conventional cell.", "The remaining notes are on the crystal's structure and ground state.", "In a crystal of molecules, the gap in r²SCAN+rVV10 was typically 35 to 45% narrower than by G₀W₀ in our tests."], "structure": {"cell": {"a": 6.326, "b": 9.071, "c": 9.323, "alpha": 68.96, "beta": 87.85, "gamma": 81.79}, "sites": [["C", "2i", 0.0351, 0.4789, 0.3557], ["C", "2i", 0.0715, 0.077, 0.2487], ["C", "2i", 0.1082, 0.8504, 0.9987], ["C", "2i", 0.1316, 0.3541, 0.5051], ["C", "2i", 0.2175, 0.9586, 0.0553], ["C", "2i", 0.2529, 0.9811, 0.3584], ["C", "2i", 0.3572, 0.4232, 0.671], ["C", "2i", 0.3789, 0.5132, 0.7773], ["H", "2i", 0.006, 0.4214, 0.2758], ["H", "2i", 0.0244, 0.2642, 0.5539], ["H", "2i", 0.0348, 0.7648, 0.0955], ["H", "2i", 0.1501, 0.5627, 0.3062], ["H", "2i", 0.2228, 0.7849, 0.9456], ["H", "2i", 0.2158, 0.9881, 0.4705], ["H", "2i", 0.286, 0.2954, 0.4846], ["H", "2i", 0.301, 0.0381, 0.9599], ["H", "2i", 0.2904, 0.8572, 0.3677], ["H", "2i", 0.2901, 0.6327, 0.741], ["H", "2i", 0.3339, 0.8859, 0.1445], ["H", "2i", 0.4527, 0.4831, 0.2085], ["O", "2i", 0.0604, 0.8302, 0.7131], ["O", "2i", 0.4824, 0.6547, 0.359], ["N", "2i", 0.0591, 0.0559, 0.1133], ["N", "2i", 0.1609, 0.4311, 0.6144], ["Cl", "2i", 0.2858, 0.4036, 0.9655], ["Cl", "2i", 0.4942, 0.0685, 0.2971]], "relaxed_in": "r²SCAN+rVV10", "starting_structure": "a measured one from the Crystallography Open Database"}, "values": {"r²SCAN_gap_without_the_coupling_eV": 4.07, "r²SCAN_gap_with_the_coupling_eV": 4.07, "valence_top_at": "Γ", "conduction_bottom_at": "zone-boundary point k = (0, 0, 0.5)", "valence_spin_splitting_meV": 0, "valence_spin_splitting_coefficient_α_eV_Å": 0, "conduction_spin_splitting_meV": 0, "conduction_spin_splitting_coefficient_α_eV_Å": 0}, "ground_state": {"method": "r²SCAN+rVV10", "program": "dft", "energy_above_hull_meV_per_atom": 273, "magnetic_order": "none"}, "notes_on_the_results": {"notes": ["Without the coupling, neither edge is a threefold level that lies clear of the other bands, so no split-off energy is given.", "The remaining notes are on the crystal's structure and ground state.", "Its volume ends 9% smaller than in the measured structure from which it began. The calculation leaves out thermal and zero-point expansion."]}, "run_times": {"this_property": ["r²SCAN single point, 2 runs (52 atoms): 6 s (24 k-points) and 13 s (80 k-points) on 16 vCPUs (AMD EPYC).", "r²SCAN single point with band energies, 2 runs (52 atoms, 24 k-points): 10 s (bands at 14 k-points) and 18 s (bands at 84 k-points) on 16 vCPUs (AMD EPYC).", "r²SCAN+SOC single point with band energies (52 atoms, 24 k-points, with a search for the band edges over many further k-points): 45 s on 16 vCPUs (Intel Xeon).", "Together these used 25 vCPU-minutes."]}}